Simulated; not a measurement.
{"formula": "BaAuSn3", "space_group": "I4mm", "property": "electric field gradients and quadrupole couplings", "method": {"name": "r²SCAN", "program": "dft", "known_error": "These runs use's own PAW data, which differ from the ground state's."}, "notes": ["The gradients are for atoms at rest. Vzz is the tensor's principal value of largest size. A coupling is the size of eQVzz/h, for the isotope's tabulated quadrupole moment Q (Stone, IAEA, INDC(NDS)-0833, 2021). A site's number counts its element's sites in the structure's order.", "Spin–orbit coupling is left out, which can move the gradients at and beside Au and Sn. In our tests it moved some heavy elements' by next to nothing, and Bi's in Bi₂Se₃ by over half."], "caution": "Some of these results are doubtful; see the notes after them.", "structure": {"cell": {"a": 5.059, "c": 11.176}, "sites": [["Ba", "2a", 0, 0, 0], ["Au", "2a", 0, 0, 0.355], ["Sn", "2a", 0, 0, 0.5995], ["Sn", "4b", 0, 0.5, 0.2482]], "relaxed_in": "r²SCAN", "starting_structure": "a measured one from the Crystallography Open Database"}, "values": {"sites": {"Ba": {"Vzz_1e21_V_per_m2": 1.66, "asymmetry": 0.0, "isotope": "137Ba", "quadrupole_coupling_size_MHz": 9.46, "highest_NQR_line_MHz": 4.73}, "Au": {"Vzz_1e21_V_per_m2": -3.39, "asymmetry": 0.0, "Vzz_axis": "along c (towards a neighbouring Sn)", "isotope": "197Au", "quadrupole_coupling_size_MHz": 44.8, "highest_NQR_line_MHz": 22.4}, "Sn1": {"Vzz_1e21_V_per_m2": -6.68, "asymmetry": 0.0}, "Sn2": {"Vzz_1e21_V_per_m2": -12.4, "asymmetry": 0.82}}}, "ground_state": {"method": "r²SCAN", "program": "dft", "energy_above_hull_meV_per_atom": 0, "magnetic_order": "none"}, "notes_on_the_results": {"notes": ["At Au, a coarser mesh of k-points changes the gradient by 7%.", "By Löwdin's projections in the DFT code, Au's d orbitals hold 9.61 electrons, and dxy + dx²−y² − (dxz + dyz)/2 − dz² is −0.03, with z along the axis of Vzz. These counts move charge from anions to cations, so they compare only between sites with like neighbours, and to about 0.03 electron. A positive imbalance makes Vzz more positive, but uneven p orbitals, which aren't counted, often outweigh it.", "The gradient at Au is less sure than the known error says. Those of linear gold(I) were 11 to 38% too small, and those of square-planar gold(III) up to 1.9 mm/s off, most of all where the measured one is near zero.", "At Ba, Sn1 and Sn2, a coarser mesh of k-points may change the gradient by up to a quarter, or by 0.04 × 10²¹ V/m² where it is small.", "Where the asymmetry is near 1, Vzz's sign and axis say little."]}, "run_times": {"this_property": ["r²SCAN single point with electric field gradients (5 atoms, 3,200 k-points): 53 s on 4 vCPUs (Intel Xeon).", "r²SCAN single point with electric field gradients on a coarser k-mesh as a check (5 atoms, 1,600 k-points): 18 s on 4 vCPUs (Intel Xeon).", "r²SCAN single point (5 atoms, 600 k-points): 12 s on 4 vCPUs (AMD EPYC).", "Together these used 5.5 vCPU-minutes."]}}